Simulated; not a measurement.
{"formula": "ZrPtIn", "space_group": "P-62c", "property": "electric field gradients and quadrupole couplings", "method": {"name": "r²SCAN", "program": "dft", "known_error": "These runs use's own PAW data, which differ from the ground state's."}, "notes": ["The gradients are for atoms at rest. Vzz is the tensor's principal value of largest size. A coupling is the size of eQVzz/h, for the isotope's tabulated quadrupole moment Q (Stone, IAEA, INDC(NDS)-0833, 2021). A site's number counts its element's sites in the structure's order.", "Spin–orbit coupling is left out, which can move the gradients at and beside Pt and In. In our tests it moved some heavy elements' by next to nothing, and Bi's in Bi₂Se₃ by over half."], "caution": "Some of these results are doubtful; see the notes after them.", "values": {"sites": {"Zr": {"Vzz_1e21_V_per_m2": 5.21, "asymmetry": 0.79, "isotope": "91Zr", "quadrupole_coupling_size_MHz": 22.2, "highest_NQR_line_MHz": 6.07}, "Pt1": {"Vzz_1e21_V_per_m2": 20.3, "asymmetry": 0.0, "Vzz_axis": "along c"}, "Pt2": {"Vzz_1e21_V_per_m2": 8.68, "asymmetry": 0.0, "Vzz_axis": "along c"}, "In": {"Vzz_1e21_V_per_m2": 6.48, "asymmetry": 0.5, "isotope": "115In", "quadrupole_coupling_size_MHz": 121, "highest_NQR_line_MHz": 19.7}}}, "structure": {"cell": {"a": 7.458, "c": 7.29}, "sites": [["Zr", "6h", 0.019, 0.4088, 0.25], ["Pt", "2b", 0, 0, 0.25], ["Pt", "4f", "1/3", "2/3", 0.5364], ["In", "6g", 0.7309, 0, 0]], "relaxed_in": "r²SCAN", "starting_structure": "a calculated one from the Open Quantum Materials Database"}, "ground_state": {"method": "r²SCAN", "program": "dft", "energy_above_hull_meV_per_atom": 0, "magnetic_order": "none"}, "notes_on_the_results": {"notes": ["By Löwdin's projections in the DFT code, Pt1's d orbitals hold 9.00 electrons, and dxy + dx²−y² − (dxz + dyz)/2 − dz² is −0.06, with z along the axis of Vzz; Pt2's d orbitals hold 8.90 electrons, and dxy + dx²−y² − (dxz + dyz)/2 − dz² is −0.01, with z along the axis of Vzz. These counts move charge from anions to cations, so they compare only between sites with like neighbours, and to about 0.03 electron. A positive imbalance makes Vzz more positive, but uneven p orbitals, which aren't counted, often outweigh it.", "The gradient at Pt1 and Pt2 is what is left of large parts that cancel.", "At Zr and In, a coarser mesh of k-points may change the gradient by up to a quarter, or by 0.04 × 10²¹ V/m² where it is small.", "We haven't compared a gradient at Pt1 and Pt2 with measurement, so the known error doesn't cover it.", "The remaining notes are on the crystal's structure and ground state.", "Learned potentials relaxed some other structures of this formula and put them higher, and DFT didn't calculate them, so one may still be lower.", "Spin–orbit coupling takes the ground state's density of states at the Fermi level from 0.35 to 0.26 per eV per atom."]}, "run_times": {"this_property": ["r²SCAN single point with electric field gradients (18 atoms, 9×9×9 k-mesh): 1.8 min on 4 vCPUs (Intel Xeon).", "r²SCAN single point with electric field gradients on a coarser k-mesh as a check (18 atoms, 7×7×7 k-mesh): 41 s on 4 vCPUs (Intel Xeon).", "r²SCAN single point (18 atoms, 7×7×7 k-mesh): 18 s on 16 vCPUs (AMD EPYC).", "Together these used 15 vCPU-minutes."]}}